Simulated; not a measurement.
{"formula": "Sn3(BF4)F5", "space_group": "P2_1/c", "property": "point defect", "of": {"defect": "F vacancy", "site": ["F", "4e", 0.1872, 0.2742, 0.0176]}, "method": {"name": "r²SCAN+rVV10 supercell at one k-point, searched from several starting structures in PBEsol, corrected for its size, and set against HSE06's band edges", "program": "VASP 6.6.1, with our DFT code for the band edges and the permittivity, and pydefect 0.10.1 for the correction", "known_error": "Seven anion vacancies' levels were 0.6 eV from measured ones on average; formation energies were 0.5 eV off for Schottky and Frenkel pairs, nearly all in halides, and a like calculation of neutral oxygen vacancies was 0.8 eV off."}, "notes": ["The remaining notes are on the crystal's structure and ground state.", "The gap of a halide in r²SCAN+rVV10 is typically 25 to 35% too narrow, by our tests."], "caution": "Some of these results are doubtful; see the notes after them.", "structure": {"cell": {"a": 9.929, "b": 7.467, "c": 10.668, "beta": 98.03}, "sites": [["Sn", "4e", 0.0555, 0.1576, 0.1805], ["Sn", "4e", 0.2132, 0.6371, 0.0604], ["Sn", "4e", 0.3228, 0.1094, 0.9415], ["B", "4e", 0.4154, 0.5936, 0.8038], ["F", "4e", 0.0489, 0.6115, 0.9066], ["F", "4e", 0.0699, 0.7317, 0.1732], ["F", "4e", 0.18, 0.1249, 0.773], ["F", "4e", 0.1708, 0.5895, 0.4753], ["F", "4e", 0.1872, 0.2742, 0.0176], ["F", "4e", 0.3888, 0.0556, 0.3769], ["F", "4e", 0.3606, 0.5604, 0.6766], ["F", "4e", 0.3479, 0.7434, 0.8458], ["F", "4e", 0.4467, 0.1272, 0.6868]], "relaxed_in": "r²SCAN+rVV10", "starting_structure": "a measured one from the Crystallography Open Database"}, "values": {"stable_charges": null, "transition_levels": null, "formation_energy_with_fermi_level_at_valence_band_top_eV": null, "formation_energy_with_fermi_level_in_mid_gap_eV": null}, "ground_state": {"method": "r²SCAN+rVV10", "program": "our DFT code", "energy_above_hull_meV_per_atom": 0, "magnetic_order": "none"}, "notes_on_the_results": {"notes": ["Charges from +1 to −3 were calculated, in a supercell of 104 atoms whose images lie 12.4 Å apart. There, at one mean-value k-point, away from Γ, VASP relaxed 14 defect structures with PBEsol, and then, with r²SCAN+rVV10, the best at each charge that the defect held. A relaxation stops, often at its first step in the second functional, once it is predicted to gain under 4 meV more in the first or 8 meV in the second, and that gain is counted. One that runs out of steps may have up to 50 meV left. The size correction (after Kumagai and Oba) uses a static permittivity of 11.6 to 18.6 by axis. Of two sites it is on the one that is lowest at a charge of +1, by 0.04 eV in PBEsol. Its other charges were started only there, and on another site its levels may differ. Of the nine sites that F has, only three were calculated.", "The band edges are HSE06's, by our DFT code, 5.4 eV apart. Aligned by the mean electrostatic potential, HSE06's valence-band top lies 0.38 eV below r²SCAN+rVV10's, and its conduction-band bottom 0.38 eV above r²SCAN+rVV10's, whose gap is 4.64 eV with the supercell's settings. These values leave out spin–orbit coupling, which narrows the ground state's gap by 0.03 eV. Unless it is said below, a deep level stays put while those edges move, so its depth changes by that edge's shift.", "The defect's levels aren't settled, since at a charge of −2 and −3 the whole cell rearranged. Started from the same rearrangement, the perfect supercell gains nothing that matters in PBEsol, so the rearrangement is the defect's own, and reaches too far for this cell.", "The study goes on without counting those runs of the defect, so none of the numbers below is settled. That leaves no calculated state at a charge of −2 and −3, though one there may be stable. It may lie far lower, so any formation energy below may be far too high, and any charge beyond those that were calculated is a guess. As the Fermi level rises through the gap, the defect's charge goes from +1 to 0, then −1. (+1/0) lies 3.24 eV above the valence-band top and 2.17 eV below the conduction-band bottom. (0/−1) lies 3.46 eV above the valence-band top and 1.95 eV below the conduction-band bottom. A missing state could only deepen the donor level.", "At a charge of +1, its 2 nearest Sn (at first 2.07 to 2.47 Å away) move about 0.25 Å outwards. At a charge of 0, with one unpaired electron and 61% of the atoms' spin on one Sn, its 2 nearest Sn (at first 2.07 to 2.47 Å away) move by up to 0.4 Å inwards. At a charge of −1, its 2 nearest Sn (at first 2.07 to 2.47 Å away) move by 0.2 to 0.5 Å inwards.", "Formation energy, not settled: 0.86 eV with the Fermi level in mid-gap (−1.84 eV at the valence-band top and −0.55 eV at the conduction-band bottom), under the conditions of growth that favour the defect most, with a chemical potential, counted from the element at 0 K, of −3.68 eV for F, in equilibrium with elemental Sn and solid Sn₂(BF₄)F₃ from the Materials Project. Under the conditions that favour it least, it costs 0.33 eV more. Where the energy is below zero, the defect would form until it had moved the Fermi level.", "At a charge of 0 the defect can capture a hole from the valence-band top, which frees 3.24 eV. Its luminescence isn't settled, since its levels aren't, so these numbers are only for information. The atoms then move, by 12.5 amu^½ Å in mass-weighted distance, and give 1.52 eV to phonons, so the emission peaks at 1.71 eV. Of that relaxation, 0.52 eV is the correction for the cell's size, mostly for the ions' polarisation beyond it. The motion and its forces are only those within the cell. By the forces that set off that motion, the phonons' mean energy is 34 meV, and so the Huang–Rhys factor is 45. That makes the band 0.54 eV wide at half its height in the cold, and 0.71 eV at 300 K. The two states' parabolas cross 0.48 eV up, which is the classical barrier to capture without light. Any error in HSE06's gap passes into these energies.", "At a charge of −3 at least one starting structure didn't settle, or rearranged the whole cell, and is left out.", "These further numbers aren't settled. States at a charge of −2 and −3 aren't counted, since the whole cell rearranged. If they are counted, then by r²SCAN+rVV10's own states, at +1, 0, −1, −2 and −3, (−1/−3) lies 1.72 eV below the conduction-band bottom, and the uncounted state at a charge of −2 misses being stable by 0.21 eV. In PBEsol the perfect supercell rearranges too, and falls by 0.53 eV, so a rearranged cell's energy may include a gain that isn't the defect's.", "The test by which the rearrangement is called the defect's own counts from a perfect supercell that had already rearranged with no defect. By PBEsol, that cell's atoms had moved by 0.37 Å in the root mean square, and it had fallen by 0.53 eV (5 meV per atom). So at the search's rough settings the crystal itself isn't stable, and the rearrangement may not be the defect's own.", "The remaining notes are on the crystal's structure and ground state.", "The crystal's relaxation moved far from the starting structure.", "Its volume ends 7% smaller and its cell's a ends 8% shorter than in the measured structure from which it began. The calculation leaves out thermal and zero-point expansion."]}, "run_times": {"this_property": ["Our DFT code, r²SCAN single point, 2 runs (52 atoms): 13 s (18 k-points) and 22 s (54 k-points) on 16 vCPUs (AMD EPYC).", "Our DFT code, r²SCAN single point with band energies, 3 runs (52 atoms, 18 k-points): from 28 s (bands at 34 k-points) to 41 s (bands at 60 k-points) on 16 vCPUs (AMD EPYC), summing to 1.8 min.", "Our DFT code, HSE06 single point with band energies (52 atoms, 8 k-points, bands at 3 k-points): 4.5 min on 32 vCPUs (AMD EPYC).", "Our DFT code, r²SCAN single point with band energies (52 atoms, 24 k-points, bands at 4 k-points): 16 s on 16 vCPUs (AMD EPYC).", "Our DFT code, r²SCAN DFPT Γ-point phonons, permittivity and Born charges with their ground state (52 atoms, 18 k-points, further k-points of its own for the field's response): 4.9 min on 16 vCPUs (AMD EPYC).", "pydefect, finite-size charge corrections, 21 runs: 2 to 3 s each on 4 vCPUs, summing to 51 s.", "Its runs, timed or not, include those on the perfect crystal, and any on an element, but not those behind its hull of competing phases."]}}